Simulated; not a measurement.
{"film": "Ir", "face": "Ir(100)", "precursor": "IrF6", "co_reactants": ["HCOOH"], "about": "A calculated cycle of thermal atomic layer deposition (ALD), in growth on one face of the film itself, so it says nothing of nucleation on another material. Its values are calculated, and use a measurement only where they say so. The precursor and the process may never have been tried, and volatility wasn't calculated. * marks an adsorbed species, (g) a gas and (s) a solid. Formulas show which atoms are joined, and no multiple bonds.", "caveat": "In rev-vdW-DF2's tests of this slab with Cl, CO and an adatom, a finer k-mesh than the energies' moved an energy of adsorption by up to 0.009 eV (0.5%), a wider cell (where the site was the same) by 0.02 eV (0.9%), and more held layers by 0.06 eV (3.3%), where the percentages are of those energies' mean size. This face is as it was cut. A real clean Ir(100) takes on a denser, nearly hexagonal top layer, which many adsorbates undo, and which wasn't calculated.", "series": ["Thermal ALD on Ir(100) with HCOOH, in which the metal's precursor changes", "Thermal ALD on Ir(100) from IrF6, in which the co-reactant changes", "Thermal ALD from IrF6 and HCOOH, in which the film or its face changes"], "conditions": "IrF6 at 10 Pa for 2 s, then HCOOH at 100 Pa for 10 s, each followed by 5 s in vacuum.", "method": {"slab": "The slab was cut from the crystal at rev-vdW-DF2's lattice (a = 3.859 Å), and is 7.7 Å thick, with its lowest 60% of atoms held. In rev-vdW-DF2 its surface energy is 22% above that of the lowest face that was tried, (111).", "dft": "Plane-wave PAW DFT in our DFT code. Each adsorbed fragment and each step was calculated alone on a slab about 11 to 14 Å wide. Learned potentials proposed poses and paths, and rev-vdW-DF2 gave the structures and the adsorbates' harmonic vibrations. r²SCAN+rVV10, optB88-vdW and RPBE are single points on those. optB88-vdW is close kin to rev-vdW-DF2, so their agreement shows little. RPBE has no dispersion, and can leave a molecule unbound on those structures, which acts as a false barrier to its landing, so its kinetics means little for bulky precursors.", "network": "The steps were listed by rule: the loss of each ligand, the scissions of small fragments, chosen transfers of H and of ligands, and the ways to volatile products. A step outside that list may be faster. A metal complex or silane that any of our cycles doses is taken only in the pose in which it lands, even where a step makes it on the face. Some have a form that is lower by 0.2 to about 2 eV, so such a step can be far too slow. No step here joins C* to C2*, which can matter. ", "rates": "Harmonic transition-state theory, on the adsorbates' own modes less a saddle's lowest, with those under 50 cm⁻¹ raised to that, and ideal gases with their full entropy. There's no tunnelling, and equivalent paths count once. Diffusion and a molecule's landing in its adsorbed state are assumed to have no barrier. An atom joins or leaves a solid, with no barrier, as a bare adatom. On a flat face a lone one usually lies well above the solid, so the last ligand may leave more easily at a real step or island. A metal atom can also do so with one of the face's O, as at a kink, and in a further run with one halogen. Either can give etching, which may or may not be real. Where DFT's layers of a compound film's own elements, or of Al or Zn, gather into islands, atoms also pass straight between those and the solids, which can speed etching as well as growth, though a step's values are a lone adatom's. Other atoms first have to leave theirs.", "simulation": "Our own mean-field rate equations, with 15 sites a nm² and nothing fitted to measurements, ran from the clean face for up to 100 cycles. Residues can go on building up for thousands, so even a growth that isn't marked as still changing may later fall, or stop. By-products never return, one with a metal, Si or B but no C or H leaves no faster than its vapour pressure in that functional allows (where it isn't also a reactant, and the calculated solids and 100 Pa of O2 can make it up; RPBE's is often many powers of ten above the others', and can give false etching), and the face keeps its structure. In a cycle, residues stay on top and block the face, and a solid that their chemical potentials favour is only noted. The precursor was also run by itself, on the steps that all its cycles on this face share, and once more with its metal's carbides, nitrides, oxides and phosphides free to grow and one atomic layer of the film within reach. Any carbon of its own can also become graphite, with no barrier, in a third such run, and in no other. In those three its own O, and its N except on a nitride, are crowded as its other fragments are. No other solid has a surface of its own, so the model can miss the growth of an oxide that ends a real window. The cycles ended sooner only where they repeated exactly, or were very slow to integrate. Any others are marked as still changing if their deposit varied by over 5% plus 0.005 atoms a nm² in the last 30, unless they swing. A swing's mean can depend on the time steps. Bare foreign adatoms that are under 1e-20 a site name no solid, unless the face also holds islands of them, or bare carbon chains.", "crowding": "A fragment's binding weakens as in DFT's layers of it, or of one with the same two or more atoms other than H, and steeply beyond the densest, which a small cell can make too sharp for a large ligand. Any other, and NH3, is raised by the layer's spreading pressure times its van der Waals footprint, and if it's volatile by at most its binding. Any attraction in DFT's layers is left out, unless single atoms gather into islands. A gas with a calculated vapour pressure counts as volatile above 1e-4 Pa, a sharp switch that can itself start or stop the growth. Only this cycle's own layers lend their curves, so another cycle on this face may crowd the same fragment differently. A molecule that may lie on top of the layer takes almost no room, so one that evaporates slowly can pile up past a layer. A metal complex's saddle is raised as its reactants are, and any other by the mean of its two sides. There are no hydrogen bonds between unlike species, so NH3 and H2O are hindered too much. In 5678 of our rev-vdW-DF2 calculations of a fragment or a saddle in a layer of another, made after this rule was chosen, the mean rise was 0.52 eV, and 0.80 eV by this rule, whose mean error was 0.50 eV (77% of the rises' mean size). 40% of those layers were of O, CO, Cl or F, and 75% on pure metals. A full layer can jam, since a step's products need their whole size in it, which can give a false lack of growth. Growth can be very sensitive to those sizes: making one residue 7% smaller cut one cycle's a hundredfold, and giving fragments that differ only in H their own sizes, in place of one, moved some onsets by over 200 K, in several functionals alike. The model also assumes that H crowds only H, that bare metal atoms crowd only each other, that a co-reactant's own O, N, halogen, Si, B, Al or Zn species crowd only each other (but for O beside a halide or oxide precursor), and that all the rest crowd each other. In DFT's layers those groups do crowd each other. The assumption stands in for a real layer's defects and for reactions on top of it, so the groups' amounts can add up to more than a real face holds. One further run has a single group."}, "checks_against_measurements": ["This model missed our pass mark against published processes (70% of each outcome right, and temperatures within 50 K, better than guessing their median and 75% in order). So did an earlier version, whose cases guided its changes. It ran at its own doses, on flat faces, and is fitted to no case, but wasn't built blind to any. Growth counted, self-limited or not, at any temperature that the paper tried, unless one foreign solid stayed favoured. The figures are rev-vdW-DF2's. Its new cases are too few for a pass. Of 6 processes that grew the metal, it grew it in 3, but all of those are just old cases with one more dose. In 6 that grew an oxide or a nitride, it grew no metal, but nothing else either. For 7 precursors, its temperatures of decomposition were a mean 219 K from the published ones (42% of the absolute temperature; +162 K with its sign), or 120 K (23%; +40 K) if their carbon can become graphite, against 85 K for guessing their median. Many of the published ones are only upper bounds, and one is disputed. On the old cases, which are no test of the changes, it grew the metal in 19 of the 24 that did (RPBE in 4, and rev-vdW-DF2 in 2 if every adsorbate crowds every other), and wrongly in 3 of the 11 that didn't. It was off by 78 K (16%; +58 K) in 18 lowest reported temperatures of growth, against 47 K for guessing, and by 267 K (50%; +255 K) in 8 of decomposition, or 126 K (24%; +37 K) with graphite, against 86 K. Temperatures outside 50 to 650 °C count as those ends, and without graphite 9 of the 15 precursors didn't decompose below 650 °C. Most of the processes that grew the metal burn the ligands of Ru, Rh or Ir, and none confirms the model's growth from a chloride, or of a silicide or an aluminide.", "The model also missed our pass mark on published processes for Co, Cu, Ni, Pt, W and four nitrides, with no silicide or aluminide among them. They were listed beforehand, but the model was then changed after runs on closely related cycles, and a few weren't calculated. In rev-vdW-DF2 it grew the metal in 13 of 15 that did (7 if every adsorbate crowds every other, and 4 in RPBE), though two of those were only a Cu precursor's own decomposition. The count stayed at 13 until more of nitrogen's steps were added, which made it 14, but that came after these results had been seen, so the gain is no test. It grew the metal in just 2 of 12 more that had been set aside as poorer tests. It grew a conducting nitride in 2 of 10 that did, and only from 450 °C. Of 28 that gave an oxide, another nitride or nothing, it wrongly grew the conductor in 11 (4 with that crowding), and nothing in 14. With O₂ or O₃ as the only co-reactant, all 12 processes of Co, Cu, Ni and W really gave oxides, but it gave the metal in 7. It was off by a mean 122 K (23% of the absolute temperature; +89 K with its sign) in 11 lowest reported temperatures of growth, most of all on the nitrides, against 79 K for guessing their median. In 11 temperatures of decomposition, many only bounds and none on Cu or Ni, it was off by 264 K (51%; +264 K), or 135 K (26%; +84 K) with graphite, against 66 K. Those figures count as 650 °C the 2 that didn't grow below that, and the 7 that didn't decompose (1 with graphite).", "Against the tabulated enthalpies of 26 whole reactions of 12 precursors (halides, carbonyls and RuO₄), for each molecule of precursor, the mean absolute error was 1.57 eV (47% of the mean size) in rev-vdW-DF2, 1.59 (47%) in r²SCAN+rVV10, 1.94 (57%) in optB88-vdW and 1.76 (52%) in RPBE. Every one was too far uphill in every method, so the methods' spread doesn't show this error. VASP repeated three of them in all but RPBE, and was a further 0.05 to 0.36 eV uphill (2% to 13% of the error). In rev-vdW-DF2, 93 differences between them of over 0.3 eV (5.1 on average) were 15% off, and 95% had the right sign. So rev-vdW-DF2 missed our pass mark (0.5 eV and 15%). For 3 that burn two precursors' ligands, the mean absolute error was 5.53 eV (8.9% of the mean size) in rev-vdW-DF2, 4.46 (7.1%) in r²SCAN+rVV10, 5.67 (9.1%) in optB88-vdW and 4.88 (7.8%) in RPBE. So rev-vdW-DF2 missed our pass mark (the same).", "Against 15 barriers of small molecules on Ru, Rh, Ir and NiAl, derived from measurements (three are those of functionals that match molecular beams, one of them RPBE), the mean absolute error was 0.41 eV (46% of the mean size) in rev-vdW-DF2, 0.50 (55%) in r²SCAN+rVV10, 0.35 (39%) in optB88-vdW and 0.16 (18%) in RPBE. On average rev-vdW-DF2 put the 7 from the gas 0.56 eV (77%) too low, the 5 splittings on the surface 0.29 eV (31%) too low and the 3 recombinations 0.28 eV (22%) too high. In rev-vdW-DF2, 29 differences between them of over 0.2 eV (0.87 on average) were 58% off, and 86% had the right sign. So rev-vdW-DF2 missed our pass mark (0.2 eV and 25%, with differences under 50% off and 85% right in sign). RPBE met it. Trends between faces are barely tested. No measured case had a halogen, a precursor or a large ligand, or was on Mo or a silicide.", "Against 9 binding energies of H, O and small molecules on Ru, Rh and Ir, derived from measurements, the mean absolute error was 0.33 eV (29% of the mean size) in rev-vdW-DF2, 0.49 (43%) in r²SCAN+rVV10, 0.33 (29%) in optB88-vdW and 0.29 (25%) in RPBE. In rev-vdW-DF2, all of them were too strong. RPBE's error is mostly that of NH₃ and two alkanes, which it binds too weakly or not at all. In rev-vdW-DF2, 7 differences between them of over 0.2 eV (0.61 on average) were 25% off, and 100% had the right sign. So rev-vdW-DF2 missed our pass mark (0.2 eV and 25%, with differences under 50% off and 85% right in sign). Trends between faces are barely tested. No measured case had a halogen, a precursor or a large ligand, or was on Mo or a compound."], "this_network": {"fragments": 45, "steps": {"with a saddle": 70, "with no saddle on their lowest proposed path": 1, "with an estimated top": 1, "dropped, since a fragment of theirs falls apart by itself": 2, "left out for want of a value": 2}, "layers": 12, "left_out": ["IrF6* + H* → IrF5* + HF*", "C2H5* → CH3* + CH2*"]}, "how_steps_are_given": "Each functional's list is the reaction energy and the barrier (electronic, in eV), and log10 of the rate constant per second at 200, 300 and 400 °C. All are for the bare face, and count from reactants that lie apart, so crowding changes them. A rate is the constant times each reactant's coverage, and a landing's is for one site at its dose's pressure. The bonds and the prefactor are rev-vdW-DF2's, and the prefactor goes with the electronic barrier at 300 °C. The lists of fastest steps rank only scissions, chosen transfers and desorption, and not additions or most other reverse steps, which may be faster.", "cycle": {"simulation": "rev-vdW-DF2's at 400 °C", "outcome": "etching", "route": "A closed route for one unit of film, which doesn't run at any useful rate. It's pieced together from the commonest steps in any of that simulation's cycles, with a preference for taking up a co-reactant and for ordinary by-products.", "net": {"reaction": "IrF6(g) + 3 HCOOH(g) → Ir(s) + 3 CO2(g) + 6 HF(g)", "electronic energy, and free energy at 200, 300 and 400 °C with each gas at 1 bar, in eV": {"rev-vdW-DF2": [-5.94, -9.29, -9.94, -10.6], "r²SCAN+rVV10": [-5.69, -9.04, -9.69, -10.35], "optB88-vdW": [-5.69, -9.04, -9.69, -10.35], "RPBE": [-6.31, -9.66, -10.31, -10.97]}, "agreement": "The functionals agree on the sign at 300 °C, where they differ by up to 0.62 eV, or 6% of its mean size.", "by_other_methods": {"about": "Enthalpy at 298 K, partly from measurement. The gases and the solid's free atoms are in each method, in Gaussians, with rev-vdW-DF2's vibrations. The atoms condense by their elements' measured enthalpies of sublimation (CRC Handbook, 2000), and a compound forms from its elements in rev-vdW-DF2. It has no spin–orbit coupling, whose lowering of a heavy atom would put deposition further downhill. No rate or simulation uses it. Against the tabulated enthalpies of 12 reductions of gaseous halides and oxides by H₂, the mean absolute error was 0.46 eV (20% of the mean size) in ωB97M-V, 0.55 (23%) in ωB97M(2) and 0.35 (15%) in CCSD(T). So ωB97M-V missed our pass mark (0.5 eV and 15%). On the 26 reactions by which the slabs' methods were checked, the mean absolute error was 0.72 eV (21% of the mean size) in ωB97M-V, 0.85 (25%) in ωB97M(2) and 0.32 (9.4%) in CCSD(T). On the 3 that burn ligands, the mean absolute error was 1.68 eV (2.7% of the mean size) in ωB97M-V, 1.68 (2.7%) in ωB97M(2) and 0.32 (2.1%) in CCSD(T) (on the 1 that gave a value). No scored case had Rh or Ir.", "enthalpy_at_25_°C_eV": {"CCSD(T)": -8.3, "ωB97M-V": -7.71, "ωB97M(2)": -7.5}}}, "doses": [{"dose": "IrF6", "sum": "IrF6(g) → Ir(s) + 6 F*", "steps": [{"step": "IrF6(g) → IrF6*", "rev-vdW-DF2": [-2.39, 0.0, 3.7, 3.6, 3.6], "r²SCAN+rVV10": [-2.87, 0.0, 3.7, 3.6, 3.6], "optB88-vdW": [-2.58, 0.0, 3.7, 3.6, 3.6], "RPBE": [-1.04, 0.0, 3.7, 3.6, 3.6]}, {"step": "IrF6* → IrF5* + F*", "rev-vdW-DF2": [-1.43, 0.07, 12.2, 12.3, 12.4], "r²SCAN+rVV10": [-1.65, 0.1, 11.9, 12.0, 12.2], "optB88-vdW": [-1.35, 0.07, 12.2, 12.3, 12.4], "RPBE": [-1.24, 0.04, 12.5, 12.5, 12.6], "bonds_at_the_saddle": "Ir–F 2.50 Å", "log10_prefactor": 12.9}, {"step": "IrF5* → IrF4* + F*", "rev-vdW-DF2": [-0.4, 0.45, 8.5, 9.3, 9.9], "r²SCAN+rVV10": [-0.47, 0.59, 7.0, 8.1, 8.9], "optB88-vdW": [-0.51, 0.36, 9.5, 10.1, 10.6], "RPBE": [-0.29, 0.39, 9.1, 9.8, 10.3], "bonds_at_the_saddle": "Ir–F 2.64 Å", "log10_prefactor": 13.3}, {"step": "IrF4* → IrF3* + F*", "rev-vdW-DF2": [-0.75, 0.26, 10.3, 10.8, 11.2], "r²SCAN+rVV10": [-0.73, 0.4, 8.9, 9.7, 10.2], "optB88-vdW": [-0.62, 0.35, 9.4, 10.1, 10.5], "RPBE": [-0.85, 0.17, 11.4, 11.7, 11.9], "bonds_at_the_saddle": "Ir–F 2.15 Å", "log10_prefactor": 13.1}, {"step": "IrF3* → IrF2* + F*", "note": "In DFT further bonds parted beyond its top.", "rev-vdW-DF2": [-0.53, 9.7, 10.4, 10.8], "r²SCAN+rVV10": [-0.45, 0.48, 8.6, 9.5, 10.1], "optB88-vdW": [-0.54, 9.7, 10.4, 10.9], "RPBE": [-0.62, 0.35, 10.0, 10.6, 11.0], "bonds_at_the_saddle": "Ir–F 2.45 Å", "log10_prefactor": 13.7}, {"step": "IrF2* → IrF* + F*", "rev-vdW-DF2": [-0.67, 0.12, 11.1, 11.3, 11.5], "r²SCAN+rVV10": [-0.83, 0.1, 11.4, 11.5, 11.7], "optB88-vdW": [-0.67, 0.12, 11.1, 11.3, 11.5], "RPBE": [-0.55, 0.15, 10.8, 11.1, 11.3], "bonds_at_the_saddle": "Ir–F 2.03 Å", "log10_prefactor": 12.4}, {"step": "IrF* → Ir* + F*", "rev-vdW-DF2": [1.03, 1.42, -2.4, 0.2, 2.1], "r²SCAN+rVV10": [0.99, 1.44, -2.6, 0.1, 2.0], "optB88-vdW": [0.97, 1.36, -1.8, 0.7, 2.5], "RPBE": [1.21, 1.56, -3.8, -1.0, 1.1], "bonds_at_the_saddle": "Ir–F 2.73 Å", "log10_prefactor": 12.7}, {"step": "Ir* → Ir(s)", "reaction_energy_eV": {"rev-vdW-DF2": -0.85, "r²SCAN+rVV10": -0.91, "optB88-vdW": -0.74, "RPBE": -0.7}}]}, {"dose": "HCOOH", "sum": "3 HCOOH(g) + 6 F* → 3 CO2(g) + 6 HF(g)", "steps": [{"step": "HCOOH(g) → HCOOH*", "times": "3", "rev-vdW-DF2": [-0.85, 0.0, 5.1, 5.0, 5.0], "r²SCAN+rVV10": [-1.06, 0.0, 5.1, 5.0, 5.0], "optB88-vdW": [-0.87, 0.0, 5.1, 5.0, 5.0], "RPBE": [-0.2, 0.0, 3.3, 3.1, 3.0]}, {"step": "HCOOH* + F* → HCOO* + HF*", "times": "3", "rev-vdW-DF2": [-0.34, 0.0, 13.0, 12.7, 12.5], "r²SCAN+rVV10": [-0.24, 0.0, 13.0, 12.7, 12.4], "optB88-vdW": [-0.33, 0.0, 12.4, 12.1, 11.9], "RPBE": [-0.47, 0.3, 9.0, 9.3, 9.5], "bonds_at_the_saddle": "O–H 1.21 Å, H–F 1.17 Å", "log10_prefactor": 12.7}, {"step": "HCOO* → CO2* + H*", "times": "3", "rev-vdW-DF2": [0.07, 0.82, 4.9, 6.1, 7.1], "r²SCAN+rVV10": [-0.09, 0.73, 5.8, 7.0, 7.8], "optB88-vdW": [0.2, 0.94, 3.6, 5.1, 6.2], "RPBE": [0.33, 1.07, 2.3, 4.0, 5.2], "bonds_at_the_saddle": "C–H 1.28 Å", "log10_prefactor": 13.4}, {"step": "CO2* → CO2(g)", "times": "3", "rev-vdW-DF2": [0.3, 0.3, 13.0, 13.1, 13.1], "r²SCAN+rVV10": [0.59, 0.59, 10.5, 11.6, 12.3], "optB88-vdW": [0.24, 0.24, 13.0, 13.1, 13.1], "RPBE": [-0.64, 0.0, 13.0, 13.1, 13.1], "log10_prefactor": 15.7}, {"step": "F* + H* → HF*", "times": "3", "rev-vdW-DF2": [0.46, 0.9, 4.2, 5.8, 7.0], "r²SCAN+rVV10": [0.71, 1.11, 1.9, 3.9, 5.4], "optB88-vdW": [0.47, 0.92, 4.0, 5.6, 6.8], "RPBE": [0.15, 0.82, 5.1, 6.5, 7.6], "bonds_at_the_saddle": "F–H 1.29 Å", "log10_prefactor": 13.7}, {"step": "HF* → HF(g)", "times": "6", "rev-vdW-DF2": [0.18, 0.18, 11.1, 11.3, 11.4], "r²SCAN+rVV10": [0.25, 0.25, 10.4, 10.7, 10.9], "optB88-vdW": [0.2, 0.2, 10.9, 11.1, 11.3], "RPBE": [0.04, 0.04, 12.6, 12.5, 12.5], "log10_prefactor": 12.9}]}]}, "competing_reactions": {"fastest_steps_of_each_reactant_and_ligand": {"IrF6*": [{"step": "IrF6* → IrF5* + F*", "values": "as above"}, {"step": "IrF6* → IrF6(g)", "rev-vdW-DF2": [2.39, 2.39, -8.7, -4.4, -1.4], "r²SCAN+rVV10": [2.87, 2.87, -13.8, -8.6, -5.0], "optB88-vdW": [2.58, 2.58, -10.7, -6.1, -2.8], "RPBE": [1.04, 1.04, 5.7, 7.5, 8.7], "log10_prefactor": 16.6}], "HCOOH*": [{"step": "HCOOH* + F* → HCOO* + HF*", "values": "as above"}, {"step": "HCOOH* → HCOO* + H*", "rev-vdW-DF2": [-0.8, 0.33, 10.6, 11.0, 11.3], "r²SCAN+rVV10": [-0.95, 0.35, 10.3, 10.7, 11.1], "optB88-vdW": [-0.8, 0.3, 10.9, 11.2, 11.5], "RPBE": [-0.62, 0.32, 10.7, 11.0, 11.3], "bonds_at_the_saddle": "O–H 1.85 Å", "log10_prefactor": 13.9}, {"step": "HCOOH* → HCO* + OH*", "rev-vdW-DF2": [-0.74, 0.23, 9.6, 9.9, 10.2], "r²SCAN+rVV10": [-0.94, 0.19, 9.9, 10.2, 10.5], "optB88-vdW": [-0.69, 0.23, 9.6, 9.9, 10.2], "RPBE": [-0.32, 0.49, 6.7, 7.6, 8.2], "bonds_at_the_saddle": "C–O 1.87 Å", "log10_prefactor": 11.9}, {"step": "HCOOH* → HCOOH(g)", "rev-vdW-DF2": [0.85, 0.85, 7.8, 9.3, 10.3], "r²SCAN+rVV10": [1.06, 1.06, 5.6, 7.4, 8.7], "optB88-vdW": [0.87, 0.87, 7.6, 9.1, 10.1], "RPBE": [0.2, 0.2, 13.0, 13.1, 13.1], "log10_prefactor": 16.7}]}, "the_precursor_alone": {"about": "One dose and purge of the precursor on the clean face at 400 °C, in rev-vdW-DF2's simulation.", "gases_given_off_less_taken_up_per_nm2": {"IrF4(g)": 8.5, "IrF6(g)": -7.2, "IrF5(g)": 0.0093}, "left_on_each_nm2": {"F*": 6.5, "IrF*": 2.6, "IrF2*": 0.22}, "one_of_its_routes": "IrF6(g) → IrF4(g) + 2 F*", "steps": [{"step": "IrF6(g) → IrF6*", "values": "as above"}, {"step": "IrF6* → IrF5* + F*", "values": "as above"}, {"step": "IrF5* → IrF4* + F*", "values": "as above"}, {"step": "IrF4* → IrF4(g)", "rev-vdW-DF2": [3.02, 3.02, -14.1, -8.7, -4.9], "r²SCAN+rVV10": [3.37, 3.37, -17.9, -11.8, -7.5], "optB88-vdW": [3.15, 3.15, -15.5, -9.8, -5.8], "RPBE": [1.59, 1.59, 1.0, 3.9, 5.8], "log10_prefactor": 17.9}]}, "by_thermodynamics": {"about": "Each reactant's most favourable overall reaction by itself or with the film, whatever its rate, among the calculated solids and this network's gases, by rev-vdW-DF2's free energy at 300 °C.", "IrF6": "none", "HCOOH": {"reaction": "HCOOH(g) → 3/4 CO2(g) + 1/4 CH4(g) + 1/2 H2O(g)", "electronic energy, and free energy at 200, 300 and 400 °C with each gas at 1 bar, in eV": {"rev-vdW-DF2": [-0.48, -0.78, -0.84, -0.9], "r²SCAN+rVV10": [-0.51, -0.81, -0.87, -0.93], "optB88-vdW": [-0.5, -0.8, -0.86, -0.92], "RPBE": [-0.62, -0.92, -0.98, -1.04]}, "agreement": "The functionals agree on the sign at 300 °C, where they differ by up to 0.14 eV, or 16% of its mean size."}}, "decomposition_in_the_gas": {"method": "Single points in Gaussian bases in our DFT code, on PBE0-D3(BJ) structures, for the single steps that a search with the learned potential OrbMol-v2 found likeliest. Saddles have transition-state theory's rates, and bonds that break without one a ceiling, from rejoining at every collision. The rates are for 10 Pa of the vapour in 100 Pa of N2, and are forward ones alone, so less is lost where the products rejoin. Surfaces, chains and routes of several steps aren't counted, and can be far faster. Against 5 measured rates of silanes' and aluminium alkyls' eliminations at high pressure, the rates were off by a mean factor of 18.1 in ωB97M-V, 19.8 in PBE0-D3(BJ) and 86.0 in r²SCAN-D4. As free-energy barriers, in ωB97M-V, 8 differences between them of over 0.2 eV (0.68 on average) were 29% off, and 100% had the right sign. So ωB97M-V missed our pass mark (tenfold, with differences under 50% off and 85% right in sign). No transition metal's rate was checked, nor the slowing at low pressure. These rates aren't in the simulation.", "IrF6": {"fastest_at_400_°C": "IrF6 → IrF5 + F", "log10 of a ceiling on the calculated channels' forward rate per second at 200, 300 and 400 °C": {"ωB97M-V": [-12.5, -7.4, -4.0], "PBE0-D3(BJ)": [-14.9, -9.2, -5.4], "r²SCAN-D4": [-21.1, -14.2, -9.4], "ωB97M(2)": [-13.8, -8.3, -4.7], "CCSD(T)": [-13.4, -8.0, -4.5]}}, "HCOOH": {"fastest_at_400_°C": "HCOOH → H2O + CO", "log10 of the calculated channels' forward rate per second at 200, 300 and 400 °C": {"ωB97M-V": [-18.4, -13.1, -9.4], "PBE0-D3(BJ)": [-18.0, -12.8, -9.1], "r²SCAN-D4": [-16.7, -11.7, -8.2], "ωB97M(2)": [-18.3, -13.0, -9.3], "CCSD(T)": [-18.4, -13.1, -9.3]}}}}, "simulated_growth": {"about": "Simulated every 25 °C. Growth is the metal's atoms a nm² in the last cycle, and counts from 0.15. It's unlimited, as in chemical vapour deposition, if it's over 30 or if a dose of the precursor by itself still deposits over a quarter as much after 200 to 1,900 s of it, on the shared steps, which lack any traps or routes that this cycle's add. That deposit may then still be changing, by tenfold or more. What one reactant deposits otherwise is named at about that share, and etching is a net loss of the metal. Such rates assume an endless supply of gas. Self-limited growth needn't be saturated, since the cycle may clear the residues that stop a reactant by itself. A window is where growth is self-limited, the metal's share of the deposit is within 9 at.% of the film's, the precursor doesn't go on depositing with its residues, and no foreign solid is named. One is named only if it's favoured at the end of every dose (in unlimited growth, of the precursor's), among the elements and the incomplete set of compounds, nearly all binary, that were calculated. The face also has to hold over one atom a nm² of each of its foreign elements, even if only in whole ligands, so a solid may be favoured within a window too. Of several, the one that gains most for each of its atoms is named, though another may be more stable. All four functionals put every checked deposition from a halide, a carbonyl or RuO4 too far uphill, by about half of its enthalpy's mean size, so a lack of growth, or etching, may be false even where they agree.", "doubt": "IrF4 leaves as fast as its vapour pressure in the model allows at 75 °C in r²SCAN+rVV10. That rate is an upper bound, and the pressure can be several powers of ten off, so any etching, onset or end of growth there is unsure.", "rev-vdW-DF2": {"outcomes": {"50 to 100 °C": "no growth of Ir, with solid C favoured", "125 to 325 °C": "no growth of Ir", "350 to 650 °C": "etching"}, "°C": [100, 150, 200, 250, 300, 350, 400], "Ir in a cycle": [0, 0, 0, 0, 0, -0.48, -1.1], "Ir from the precursor alone": [0, 0, 0, 0, 0, -2.0, -3.8], "at_325_°C_where_the_cycles_give_no_growth": {"left_on_each_nm2": {"CO*": 6.6}}}, "r²SCAN+rVV10": {"outcomes": {"50 to 125 °C": "no growth of Ir, with solid C favoured", "150 to 400 °C": "no growth of Ir", "425 to 650 °C": "etching"}, "°C": [100, 150, 200, 250, 300, 350, 400], "Ir in a cycle": [0, 0, 0, 0, 0, 0, 0], "Ir from the precursor alone": [0, 0, 0, 0, 0, 0, 0], "at_400_°C_where_the_cycles_give_no_growth": {"left_on_each_nm2": {"CO*": 6.6}, "most_limiting_step": "CO* → CO(g), in the dose and purge of HCOOH. Its barrier on the bare face is 2.48 eV. Made ten times faster both ways, it raises the growth a few cycles later from 0.00072 to 0.0024, the most of 36 tried that pile up no residue. Over the last 20 of 200 more cycles the mean growth is 0.0024 with that haste, and 0.00072 without."}}, "optB88-vdW": {"outcomes": {"50 °C": "no growth of Ir", "75 °C": "no growth of Ir, with solid C favoured", "100 to 325 °C": "no growth of Ir", "350 to 650 °C": "etching"}, "°C": [100, 150, 200, 250, 300, 350, 400], "Ir in a cycle": [0, 0, 0, 0, 0, -1.0, -2.4], "Ir from the precursor alone": [0, 0, 0, 0, 0, -4.0, -5.4], "at_325_°C_where_the_cycles_give_no_growth": {"left_on_each_nm2": {"CO*": 6.5}}}, "RPBE": {"outcomes": {"50 to 100 °C": "no growth of Ir", "125 to 650 °C": "etching"}, "°C": [100, 150, 200, 250, 300, 350, 400], "Ir in a cycle": [-0.024, -6.1, -12, -22, -12, -10, -11], "Ir from the precursor alone": [0, -2.6, -12, -21, -12, -11, -12], "at_100_°C_where_the_cycles_give_no_growth": {"left_on_each_nm2": {"F*": 13}}}, "rev-vdW-DF2, if every adsorbate crowds every other": {"50 to 100 °C": "no growth of Ir, with solid C favoured", "125 to 350 °C": "no growth of Ir", "375 to 650 °C": "etching"}, "rev-vdW-DF2, if a metal atom can join or leave the film with one halogen, as at a kink": {"50 to 100 °C": "self-limited growth, with solid C favoured", "125 to 650 °C": "etching"}}, "one_simulated_cycle": {"about": "Cycle 3 of rev-vdW-DF2's simulation at 400 °C, on each nm². Only the largest amounts are given.", "doses": [{"dose": "IrF6", "gases_given_off_less_taken_up": {"IrF4(g)": 8.1, "IrF6(g)": -7.0, "CO(g)": 2.2, "IrF5(g)": 0.0094}, "left_after_its_purge": {"F*": 6.5, "IrF*": 2.6, "IrF2*": 0.22}}, {"dose": "HCOOH", "gases_given_off_less_taken_up": {"HCOOH(g)": -600000, "CO2(g)": 600000, "H2(g)": 600000, "H2O(g)": 2800, "CO(g)": 2800, "HF(g)": 9.6}, "left_after_its_purge": {"CO*": 2.2}}]}, "simulated_window_up_to_400_°C": {"rev-vdW-DF2": "none", "r²SCAN+rVV10": "none", "optB88-vdW": "none", "RPBE": "none", "agreement": "No functional has one.", "rev-vdW-DF2, if every adsorbate crowds every other": "none", "rev-vdW-DF2, if the steps whose tops weren't found have no barrier": "none", "rev-vdW-DF2, if a metal atom can join or leave the film with one halogen, as at a kink": "none"}}